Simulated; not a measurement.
{"formula": "BaCu(CO3)F2", "space_group": "P6_3/m", "property": "lattice thermal conductivity", "of": {"temperature_K": 300}, "method": {"name": "the phonons' Boltzmann equation with three-phonon, four-phonon and isotope scattering but none by spins, and wave-like tunnelling between branches, on forces from r²SCAN", "program": "The DFT code, phono3py 4.13 and FourPhonon 1.3, with our own scripts for the force constants", "known_error": "In our test of r²SCAN near 300 K on 7 crystals with such strongly damped phonons, it was typically a factor of 1.4 from the measured value, and mostly too low. None of those was a metal or a magnet, or held hydrogen."}, "notes": ["The crystal is taken as perfectly ordered, and any mixing of its elements on one kind of site, as in a solid solution, would usually lower the conductivity, and greatly if their masses differ widely.", "The conductivity is a mean over directions, for the perfect lattice as it is at 0 K, whether or not that survives to this temperature.", "The force constants were fitted to the forces in 84 randomly displaced supercells, with Born charges found by perturbation theory with PBEsol+U, on the crystal as relaxed in that, with a U of 7 eV on Cu.", "The forces are those of the ferromagnetic state that was calculated, at 0 K. Heat that the spins carry is left out, and so is their scattering of phonons. That scattering would lower the lattice's part, above all where the spins are disordered. In our test at 300 K, MnF₂, MnO and MnTe, and NiO and Fe₂O₃ with a U, came out at 0.7 to 1.4 times their measured conductivities, but Cr₂O₃ at 3.4 times.", "The strongest bonds set the cubic forces' share, which says little of a loosely held atom.", "The carriers' medians are weighted by the heat that each mode carries, and that of the free path needn't be the product of the other two. These medians follow whichever modes still carry the heat, so more scattering can raise them.", "Branches are counted from the lowest at each wavevector.", "The phonons' mesh has 405 wavevectors, and a listed mode's share of the heat is that of all its equivalent wavevectors together. The modes nearest Γ also stand for the longer waves that the mesh misses, so their shares, and those of the lowest frequencies, depend on the mesh.", "Tunnelling between branches is in the conductivity, and is left out of the shares of the heat and of the medians.", "The heat capacity and the diffusivity too are the vibrations' alone.", "Wavevectors q are in the reciprocal axes of the conventional cell.", "The remaining notes are on the crystal's structure and ground state.", "r²SCAN can choose the wrong magnetic order, or give one to a crystal that really has none."], "caution": "Some of these results are doubtful; see the notes after them.", "structure": {"cell": {"a": 4.913, "c": 9.475}, "sites": [["Ba", "2b", 0, 0, 0], ["Cu", "2c", "1/3", "2/3", 0.25], ["C", "2d", "2/3", "1/3", 0.25], ["O", "6h", 0.3805, 0.1075, 0.25], ["F", "4f", "1/3", "2/3", 0.0502]], "relaxed_in": "r²SCAN", "starting_structure": "a calculated one from the Open Quantum Materials Database"}, "values": {"conductivity_W_per_m_K": 2.0, "conductivity_by_axis_W_per_m_K": {"a": 1.9, "b": 1.9, "c": 2.2}, "isotopically_pure_conductivity_W_per_m_K": 2.0, "conductivity_in_100_nm_grains_W_per_m_K": 1.6, "conductivity_by_axis_within_one_100_nm_grain_W_per_m_K": {"a": 1.6, "b": 1.6, "c": 1.7}, "frequency_below_which_heat_is_carried_in_100_nm_grains_cm-1": {"50%": 58, "90%": 239}, "percent_of_heat_by_the_lowest_three_branches_in_100_nm_grains": 59, "lattice_thermal_diffusivity_mm2_per_s": 0.81, "isochoric_heat_capacity_MJ_per_m3_K": 2.46, "heat_carriers": {"median_free_path_nm": 16, "median_speed_km_per_s": 2.4, "median_lifetime_ps": 5.8, "percent_of_heat_capacity_that_carries_half_the_heat": 0.82}, "frequency_below_which_heat_is_carried_cm-1": {"50%": 52, "90%": 221}, "percent_of_heat_by_frequency_cm-1": {"0 to 50": 46, "50 to 100": 36, "100 to 150": 6, "150 to 200": 1, "200 to 250": 5, "250 to 300": 3, "over 300": 3}, "percent_of_heat_by_branch": {"1": 17, "2": 27, "3": 22, "4": 3, "5": 10, "6": 2, "7 to 48": 19}, "modes_that_carry_the_most_heat": [{"branch": 3, "at": "q = (1/9, 0, 1/5)", "equivalent_wavevectors": 12, "frequency_cm-1": 53, "speed_km_per_s": 4.3, "lifetime_ps": 6.5, "percent_of_heat": 6.7}, {"branch": 3, "at": "q = (1/9, 0, 0)", "equivalent_wavevectors": 6, "frequency_cm-1": 44, "speed_km_per_s": 4.7, "lifetime_ps": 8.7, "percent_of_heat": 6.5}, {"branch": 3, "at": "q = (0, 0, 1/5)", "equivalent_wavevectors": 2, "frequency_cm-1": 31, "speed_km_per_s": 4.4, "lifetime_ps": 29, "percent_of_heat": 5.3}, {"branch": 2, "at": "q = (1/9, 0, 0)", "equivalent_wavevectors": 6, "frequency_cm-1": 23, "speed_km_per_s": 2.6, "lifetime_ps": 23, "percent_of_heat": 5.1}, {"branch": 2, "at": "q = (1/9, 0, 1/5)", "equivalent_wavevectors": 12, "frequency_cm-1": 30, "speed_km_per_s": 2.5, "lifetime_ps": 13, "percent_of_heat": 4.5}, {"branch": 1, "at": "q = (1/9, 0, 1/5)", "equivalent_wavevectors": 12, "frequency_cm-1": 28, "speed_km_per_s": 2.4, "lifetime_ps": 10, "percent_of_heat": 3.3}, {"branch": 5, "at": "q = (1/9, 0, 2/5)", "equivalent_wavevectors": 12, "frequency_cm-1": 72, "speed_km_per_s": 3.7, "lifetime_ps": 5.1, "percent_of_heat": 3.1}, {"branch": 2, "at": "q = (0, 0, 1/5)", "equivalent_wavevectors": 2, "frequency_cm-1": 19, "speed_km_per_s": 2.6, "lifetime_ps": 44, "percent_of_heat": 2.8}], "heat_capacity_weighted_anharmonic_linewidth_percent_of_frequency": 4.2, "cubic_forces_at_classical_thermal_displacements_percent_of_harmonic": 16, "four_phonon_percent_of_heat_carrying_phonons_scattering": 12, "tunnelling_percent_of_conductivity": 13}, "ground_state": {"method": "r²SCAN", "program": "dft", "energy_above_hull_meV_per_atom": 8, "magnetic_order": "ferromagnetic", "kind_of_order_is_decided_in_this_method": false}, "notes_on_the_results": {"notes": ["The conductivity would be 13% higher without four-phonon scattering, and unchanged in the relaxation-time approximation.", "Our own correction for the longest sound waves, which phono3py's mesh samples poorly, gives 14% of the conductivity.", "The grains' walls are taken to scatter every phonon. The conductivity in grains includes 0.25 W/(m K) of tunnelling, which was calculated again with the walls' scattering added to the modes' widths. The values by axis within one grain include tunnelling.", "Tunnelling isn't calculated again for the mean values without four-phonon scattering and with one isotope of each element, but is held at 0.25 W/(m K).", "By the fitted force constants, the lowest optical mode at Γ is 70 cm⁻¹, moving the atoms mostly perpendicular to c, with 95% of its kinetic energy on Ba; and the lowest mode of the waves that double the cell, at A, is 45 cm⁻¹, moving the atoms mostly perpendicular to c, with 55% of its kinetic energy on Ba, 17% on Cu, 13% on O and 11% on F. A mode can be low because its atoms are heavy, so these shares needn't show which atom is held most loosely.", "At 300 K its phonons are strongly damped. Heat then also shifts their frequencies, which is left out, and can change the value by a third or more.", "A separate calculation of its harmonic spectrum, by frozen waves, found no imaginary mode at its own wavevectors.", "The remaining notes are on the crystal's structure and ground state.", "The crystal lies 8 meV per atom above another structure of this formula, a measured one (COD 1000394) in space group Pbcm.", "The magnetic order is undecided, since the lowest states are too close to rank with confidence.", "Without a U, the gap in r²SCAN of a compound with moments on an open d shell can be several times too narrow."]}, "run_times": {"this_property": ["Drawing of randomly displaced supercells: 2 s on 4 vCPUs (AMD EPYC).", "r²SCAN single point, 88 runs (spin-polarised): from 11 s (48 atoms, 2×2×2 k-mesh) to 59 s (80 atoms, 2×2×2 k-mesh) on 16 vCPUs, summing to 38 min.", "PBEsol+U single point, 5 runs (16 atoms, spin-polarised): from 8 s (75 k-points) to 19 s (256 k-points) on 4 vCPUs (AMD EPYC), summing to 55 s.", "PBEsol+U search for the lowest filling of the orbitals, 2 runs (16 atoms, 18 k-points, spin-polarised, light settings): 7 s each on 4 vCPUs (AMD EPYC).", "PBEsol+U relaxation (16 atoms, 75 k-points, spin-polarised, 6 steps): 23 s on 4 vCPUs (AMD EPYC).", "PBEsol+U single point with band energies, 2 runs (16 atoms, 256 k-points, spin-polarised): 14 s (bands at 25 k-points) and 20 s (bands at 68 k-points) on 16 vCPUs (AMD EPYC).", "PBEsol+U DFPT permittivity and Born charges with their ground state (16 atoms, 108 k-points, further k-points of its own for the field's response, spin-polarised): 21 s on 16 vCPUs (AMD EPYC).", "phono3py and FourPhonon, phonon Boltzmann transport with three-phonon scattering and randomly sampled four-phonon processes, after a fit of force constants to given forces (16 atoms, 405 three-phonon q-points): 2.5 min on 16 vCPUs (AMD EPYC).", "Together these used 11 vCPU-hours."]}}